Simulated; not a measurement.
{"formula": "LaYO2(CN2)", "space_group": "P3m1", "property": "effective masses", "method": {"name": "r²SCAN without spin–orbit coupling or phonons, as the bare bands' conductivity masses, averaged over each edge's carriers at 300 K", "program": "The DFT code and BoltzTraP2 26.3.1", "known_error": "In our tests against HSE06 with spin–orbit coupling, r²SCAN's mean masses were 8% off for the electrons of 12 semiconductors and 13% off for the holes of nine, which were mostly too light."}, "notes": ["A carrier's mass is the harmonic mean over directions.", "The distance to the next band is the least at one k-point, among the states within 0.1 eV of the edge.", "Coordinates of k are in the reciprocal axes of the conventional cell.", "The remaining notes are on the crystal's structure and ground state.", "The gap in r²SCAN is typically 20 to 30% too narrow, by our tests."], "caution": "Some of these results are doubtful; see the notes after them.", "structure": {"cell": {"a": 3.858, "c": 8.302}, "sites": [["La", "1a", 0, 0, 0], ["Y", "1b", "1/3", "2/3", 0.3595], ["C", "1c", "2/3", "1/3", 0.6724], ["O", "1a", 0, 0, 0.2935], ["O", "1b", "1/3", "2/3", 0.0881], ["N", "1c", "2/3", "1/3", 0.5246], ["N", "1c", "2/3", "1/3", 0.8205]], "relaxed_in": "r²SCAN", "starting_structure": "a calculated one from the Open Quantum Materials Database"}, "values": {"electron_mass_mₑ": 1.7, "electron_masses_by_direction_mₑ": {"in the ab plane": 1.3, "along c": 7.9}, "electron_density_of_states_mass_mₑ": 3.7, "effective_density_of_conduction_states_at_300_K_per_cm3": 1.8e+20, "conduction_bottom_at": "K", "distance_to_the_next_conduction_band_eV": 0.49, "hole_mass_mₑ": 2.2, "hole_masses_by_direction_mₑ": {"in the ab plane": 10, "along c": 0.87}, "hole_density_of_states_mass_mₑ": 12, "effective_density_of_valence_states_at_300_K_per_cm3": 1.1e+21, "valence_top_at": "near k = (0.09, 0.09, 0)", "distance_to_the_next_valence_band_eV": 0.0}, "ground_state": {"method": "r²SCAN", "program": "dft", "energy_above_hull_meV_per_atom": 31, "magnetic_order": "none"}, "notes_on_the_results": {"notes": ["HSE06 puts the conduction bottom at Γ, so the electrons' masses may differ from these."]}, "run_times": {"this_property": ["r²SCAN single point with band energies, 4 runs (7 atoms, 108 k-points): from 8 s (bands at 1 k-point) to 22 s (bands at 291 k-points) on 4 vCPUs (AMD EPYC), summing to 63 s.", "r²SCAN single point with band energies, 2 runs (7 atoms, 108 k-points, bands at 320 k-points): 11 to 13 s each on 16 vCPUs (AMD EPYC).", "BoltzTraP2, band interpolation and Boltzmann transport (7 atoms, 3 bands, 567 irreducible k-points): 9 s on 4 vCPUs (Intel Xeon).", "Together these used 11 vCPU-minutes."]}}